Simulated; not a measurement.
{"material": "amorphous Al₀.₅B₀.₅O₀.₉₁N₀.₃₉ on GaN", "family": "amorphous insulators on GaN and silicon carbide", "design": {"channel": "GaN", "host": "Al", "guest": "B", "share": 0.5, "nitrogen": 0.3}, "what": "one periodic stack of amorphous Al₀.₅B₀.₅O₀.₉₁N₀.₃₉ and GaN(0001), with two interfaces", "formula": "Al31Ga120B31H18N146O63", "method": "Quenched from the melt with the learned potential PET-MAD, and partly relaxed in r²SCAN with the channel's inner planes held. The barriers use this stack's line-up, HSE06 edges for the channel, and dielectric-dependent PBE0 edges for the vibrating glass. The channel is two mirrored halves, whose backs are capped with hydrogen and face each other across a gap.", "check_against_measurements": {"summary": "Barriers for holes were compared with 18 photoemission values from three groups, mostly of simple oxides on GaN. A change of insulator within one group's values was 0.63 eV off, against 1.03 eV for predicting no change, but among the metal oxides alone it was hardly better than predicting no change. Barriers for electrons failed the same check (1.6 eV off, no better than no change), and oxynitrides, the interface's own dipole and the other properties are unchecked.", "properties": {"barrier for holes": {"bar": "missed, with an error in a change of 0.63 eV, where 0.5 was allowed and predicting no change gives 1.03", "least_change_taken_as_resolved": "0.65 eV"}}, "failed": {"barrier for electrons": "an error in a change of 1.63 eV, against a bar of 0.50 and 1.60 for predicting no change"}}, "known_limit": "Against 12 measured cases on GaN and SiC, ten of this method's conduction edges were within about 0.8 eV, as often high as low. MgO's was about 3 eV too low, and that of an oxide of Al and Ti 1.5 eV too high. So a change in the barrier for electrons between insulators was no better than predicting none.", "caveats": ["By our own rule, a cell is partly crystallised if its cations' strongest Bragg peak is over half a perfect crystal's. Glassy ones have 0.15 to 0.4 of it, and some lie between.", "The hybrid's gaps of these glasses can miss those of real films by about 2 eV either way. Silica's is 9.9 eV against a measured 8.9 (Afanas'ev and Stesmans, 2000), and MgO's barriers on GaN are 2.3 eV for holes and 0.1 for electrons, against a measured 1.2 and 2.8 (Supardan and colleagues, 2019)."], "against_photoemission": "This very pair wasn't compared. In the check's Al₂O₃ on GaN, the insulator's conduction edge over the channel's valence edge is 0.13 eV above the median of 3 series of measurements (whose values span 0.8 eV), and the barrier for holes is within 0.1 eV of the median of 2 series of measurements (whose values span 0.8 eV). In the check's Al₀.₆₄Ti₀.₃₆O₁.₆₈ on GaN, the insulator's conduction edge over the channel's valence edge is 1.55 eV above one group's measured value, and the barrier for holes is 0.66 eV above one group's measured value. Nitrogen moves the valence edge, and this design may miss by another amount.", "quench_ps": 13.8, "partly_crystallised": false, "strongest_bragg_peak_of_the_cations": 0.159, "barriers_ev": {"electrons": 3.348, "holes": 0.29}, "r2scan_gap_at_one_k_point_ev": 0.279, "largest_force_left_ev_angstrom": 0.095, "structure_from_learned_potential": {"lattice_angstrom": [[9.567, 5.524, 0.0], [-9.567, 5.524, 0.0], [0.0, 0.0, 47.08]], "sites_fractional": [["Ga", 0.0093, 0.5183, 0.5952], ["Ga", 0.1601, 0.8158, 0.5956], ["Ga", 0.0167, 0.0012, 0.5943], ["Ga", 0.1718, 0.336, 0.5945], ["Ga", 0.3378, 0.6601, 0.595], ["Ga", 0.3174, 0.1467, 0.5936], ["Ga", 0.5106, 0.4934, 0.5947], ["Ga", 0.68, 0.8375, 0.597], ["Ga", 0.5029, 0.9991, 0.5991], ["Ga", 0.665, 0.3256, 0.5927], ["Ga", 0.8337, 0.6667, 0.5954], ["Ga", 0.8352, 0.1606, 0.5961], ["N", 0.1803, 0.6648, 0.5788], ["N", 0.3311, 0.9868, 0.5833], ["N", 0.1686, 0.1728, 0.5799], ["N", 0.345, 0.4986, 0.5823], ["N", 0.5071, 0.8328, 0.5856], ["N", 0.491, 0.3172, 0.5821], ["N", 0.6702, 0.6689, 0.5821], ["N", 0.8466, 0.9984, 0.5821], ["N", 0.6663, 0.1604, 0.5815], ["N", 0.8326, 0.4997, 0.5825], ["N", 0.0011, 0.8284, 0.5815], ["N", 0.0011, 0.3394, 0.5846], ["Ga", 0.1683, 0.6667, 0.5391], ["Ga", 0.3337, 0.9974, 0.5411], ["Ga", 0.1666, 0.1677, 0.5393], ["Ga", 0.335, 0.5002, 0.5406], ["Ga", 0.501, 0.8339, 0.5419], ["Ga", 0.4982, 0.3312, 0.5403], ["Ga", 0.6675, 0.6679, 0.5406], ["Ga", 0.8351, 0.9997, 0.5407], ["Ga", 0.6661, 0.1648, 0.5406], ["Ga", 0.8338, 0.5005, 0.5405], ["Ga", 0.0002, 0.8328, 0.5403], ["Ga", 0.9995, 0.3342, 0.5416], ["N", 0.0, 0.5, 0.5272], ["N", 0.1667, 0.8333, 0.5272], ["N", 0.0, 0.0, 0.5272], ["N", 0.1667, 0.3333, 0.5272], ["N", 0.3333, 0.6667, 0.5272], ["N", 0.3333, 0.1667, 0.5272], ["N", 0.5, 0.5, 0.5272], ["N", 0.6667, 0.8333, 0.5272], ["N", 0.5, 0.0, 0.5272], ["N", 0.6667, 0.3333, 0.5272], ["N", 0.8333, 0.6667, 0.5272], ["N", 0.8333, 0.1667, 0.5272], ["Ga", 0.0, 0.5, 0.4856], ["Ga", 0.1667, 0.8333, 0.4856], ["Ga", 0.0, 0.0, 0.4856], ["Ga", 0.1667, 0.3333, 0.4856], ["Ga", 0.3333, 0.6667, 0.4856], ["Ga", 0.3333, 0.1667, 0.4856], ["Ga", 0.5, 0.5, 0.4856], ["Ga", 0.6667, 0.8333, 0.4856], ["Ga", 0.5, 0.0, 0.4856], ["Ga", 0.6667, 0.3333, 0.4856], ["Ga", 0.8333, 0.6667, 0.4856], ["Ga", 0.8333, 0.1667, 0.4856], ["N", 0.1667, 0.6667, 0.472], ["N", 0.3333, 1.0, 0.472], ["N", 0.1667, 0.1667, 0.472], ["N", 0.3333, 0.5, 0.472], ["N", 0.5, 0.8333, 0.472], ["N", 0.5, 0.3333, 0.472], ["N", 0.6667, 0.6667, 0.472], ["N", 0.8333, 1.0, 0.472], ["N", 0.6667, 0.1667, 0.472], ["N", 0.8333, 0.5, 0.472], ["N", 0.0, 0.8333, 0.472], ["N", 1.0, 0.3333, 0.472], ["Ga", 0.1667, 0.6667, 0.4305], ["Ga", 0.3333, 1.0, 0.4305], ["Ga", 0.1667, 0.1667, 0.4305], ["Ga", 0.3333, 0.5, 0.4305], ["Ga", 0.5, 0.8333, 0.4305], ["Ga", 0.5, 0.3333, 0.4305], ["Ga", 0.6667, 0.6667, 0.4305], ["Ga", 0.8333, 1.0, 0.4305], ["Ga", 0.6667, 0.1667, 0.4305], ["Ga", 0.8333, 0.5, 0.4305], ["Ga", 0.0, 0.8333, 0.4305], ["Ga", 1.0, 0.3333, 0.4305], ["N", 0.0, 0.5, 0.4169], ["N", 0.1667, 0.8333, 0.4169], ["N", 0.0, 0.0, 0.4169], ["N", 0.1667, 0.3333, 0.4169], ["N", 0.3333, 0.6667, 0.4169], ["N", 0.3333, 0.1667, 0.4169], ["N", 0.5, 0.5, 0.4169], ["N", 0.6667, 0.8333, 0.4169], ["N", 0.5, 0.0, 0.4169], ["N", 0.6667, 0.3333, 0.4169], ["N", 0.8333, 0.6667, 0.4169], ["N", 0.8333, 0.1667, 0.4169], ["Ga", 0.0, 0.5, 0.3753], ["Ga", 0.1667, 0.8333, 0.3753], ["Ga", 0.0, 0.0, 0.3753], ["Ga", 0.1667, 0.3333, 0.3753], ["Ga", 0.3333, 0.6667, 0.3753], ["Ga", 0.3333, 0.1667, 0.3753], ["Ga", 0.5, 0.5, 0.3753], ["Ga", 0.6667, 0.8333, 0.3753], ["Ga", 0.5, 0.0, 0.3753], ["Ga", 0.6667, 0.3333, 0.3753], ["Ga", 0.8333, 0.6667, 0.3753], ["Ga", 0.8333, 0.1667, 0.3753], ["N", 0.1667, 0.6667, 0.3617], ["N", 0.3333, 1.0, 0.3617], ["N", 0.1667, 0.1667, 0.3617], ["N", 0.3333, 0.5, 0.3617], ["N", 0.5, 0.8333, 0.3617], ["N", 0.5, 0.3333, 0.3617], ["N", 0.6667, 0.6667, 0.3617], ["N", 0.8333, 1.0, 0.3617], ["N", 0.6667, 0.1667, 0.3617], ["N", 0.8333, 0.5, 0.3617], ["N", 0.0, 0.8333, 0.3617], ["N", 1.0, 0.3333, 0.3617], ["H", 0.3333, 1.0, 0.34], ["H", 0.1667, 0.1667, 0.34], ["H", 0.3333, 0.5, 0.34], ["H", 0.5, 0.8333, 0.34], ["H", 0.6667, 0.6667, 0.34], ["H", 0.6667, 0.1667, 0.34], ["H", 0.8333, 0.5, 0.34], ["H", 0.0, 0.8333, 0.34], ["H", 1.0, 0.3333, 0.34], ["Ga", 0.0002, 0.5055, 0.0054], ["Ga", 0.1617, 0.8399, 0.9963], ["Ga", 0.0008, 0.0076, 0.9962], ["Ga", 0.1555, 0.3279, 0.9994], ["Ga", 0.3307, 0.6661, 0.0004], ["Ga", 0.3357, 0.1642, 0.005], ["Ga", 0.4962, 0.5084, 0.9994], ["Ga", 0.6643, 0.8444, 0.0005], ["Ga", 0.494, 0.004, 0.0006], ["Ga", 0.6746, 0.324, 0.0005], ["Ga", 0.828, 0.6737, 0.0018], ["Ga", 0.8266, 0.1773, 0.9998], ["N", 0.1658, 0.6731, 0.0125], ["N", 0.3264, 0.9967, 0.0155], ["N", 0.1689, 0.1672, 0.0129], ["N", 0.3249, 0.493, 0.0133], ["N", 0.4936, 0.8355, 0.0135], ["N", 0.506, 0.3387, 0.0096], ["N", 0.6592, 0.671, 0.0145], ["N", 0.8381, 0.0133, 0.0126], ["N", 0.6583, 0.1595, 0.0177], ["N", 0.8307, 0.5038, 0.0127], ["N", 0.9963, 0.8389, 0.0129], ["N", 0.9968, 0.3386, 0.0145], ["Ga", 0.1682, 0.6696, 0.0552], ["Ga", 0.3328, 0.9981, 0.0561], ["Ga", 0.1651, 0.1656, 0.0552], ["Ga", 0.332, 0.4987, 0.055], ["Ga", 0.5, 0.8344, 0.055], ["Ga", 0.5019, 0.3351, 0.0549], ["Ga", 0.6656, 0.6678, 0.0555], ["Ga", 0.8348, 0.0021, 0.0543], ["Ga", 0.6658, 0.1649, 0.057], ["Ga", 0.8322, 0.5007, 0.0557], ["Ga", 0.001, 0.8355, 0.0543], ["Ga", 0.9992, 0.3325, 0.0559], ["N", 0.0, 0.5, 0.0688], ["N", 0.1667, 0.8333, 0.0688], ["N", 0.0, 0.0, 0.0688], ["N", 0.1667, 0.3333, 0.0688], ["N", 0.3333, 0.6667, 0.0688], ["N", 0.3333, 0.1667, 0.0688], ["N", 0.5, 0.5, 0.0688], ["N", 0.6667, 0.8333, 0.0688], ["N", 0.5, 0.0, 0.0688], ["N", 0.6667, 0.3333, 0.0688], ["N", 0.8333, 0.6667, 0.0688], ["N", 0.8333, 0.1667, 0.0688], ["Ga", 0.0, 0.5, 0.1103], ["Ga", 0.1667, 0.8333, 0.1103], ["Ga", 0.0, 0.0, 0.1103], ["Ga", 0.1667, 0.3333, 0.1103], ["Ga", 0.3333, 0.6667, 0.1103], ["Ga", 0.3333, 0.1667, 0.1103], ["Ga", 0.5, 0.5, 0.1103], ["Ga", 0.6667, 0.8333, 0.1103], ["Ga", 0.5, 0.0, 0.1103], ["Ga", 0.6667, 0.3333, 0.1103], ["Ga", 0.8333, 0.6667, 0.1103], ["Ga", 0.8333, 0.1667, 0.1103], ["N", 0.1667, 0.6667, 0.1239], ["N", 0.3333, 1.0, 0.1239], ["N", 0.1667, 0.1667, 0.1239], ["N", 0.3333, 0.5, 0.1239], ["N", 0.5, 0.8333, 0.1239], ["N", 0.5, 0.3333, 0.1239], ["N", 0.6667, 0.6667, 0.1239], ["N", 0.8333, 1.0, 0.1239], ["N", 0.6667, 0.1667, 0.1239], ["N", 0.8333, 0.5, 0.1239], ["N", 0.0, 0.8333, 0.1239], ["N", 1.0, 0.3333, 0.1239], ["Ga", 0.1667, 0.6667, 0.1655], ["Ga", 0.3333, 1.0, 0.1655], ["Ga", 0.1667, 0.1667, 0.1655], ["Ga", 0.3333, 0.5, 0.1655], ["Ga", 0.5, 0.8333, 0.1655], ["Ga", 0.5, 0.3333, 0.1655], ["Ga", 0.6667, 0.6667, 0.1655], ["Ga", 0.8333, 1.0, 0.1655], ["Ga", 0.6667, 0.1667, 0.1655], ["Ga", 0.8333, 0.5, 0.1655], ["Ga", 0.0, 0.8333, 0.1655], ["Ga", 1.0, 0.3333, 0.1655], ["N", 0.0, 0.5, 0.1791], ["N", 0.1667, 0.8333, 0.1791], ["N", 0.0, 0.0, 0.1791], ["N", 0.1667, 0.3333, 0.1791], ["N", 0.3333, 0.6667, 0.1791], ["N", 0.3333, 0.1667, 0.1791], ["N", 0.5, 0.5, 0.1791], ["N", 0.6667, 0.8333, 0.1791], ["N", 0.5, 0.0, 0.1791], ["N", 0.6667, 0.3333, 0.1791], ["N", 0.8333, 0.6667, 0.1791], ["N", 0.8333, 0.1667, 0.1791], ["Ga", 0.0, 0.5, 0.2207], ["Ga", 0.1667, 0.8333, 0.2207], ["Ga", 0.0, 0.0, 0.2207], ["Ga", 0.1667, 0.3333, 0.2207], ["Ga", 0.3333, 0.6667, 0.2207], ["Ga", 0.3333, 0.1667, 0.2207], ["Ga", 0.5, 0.5, 0.2207], ["Ga", 0.6667, 0.8333, 0.2207], ["Ga", 0.5, 0.0, 0.2207], ["Ga", 0.6667, 0.3333, 0.2207], ["Ga", 0.8333, 0.6667, 0.2207], ["Ga", 0.8333, 0.1667, 0.2207], ["N", 0.1667, 0.6667, 0.2343], ["N", 0.3333, 1.0, 0.2343], ["N", 0.1667, 0.1667, 0.2343], ["N", 0.3333, 0.5, 0.2343], ["N", 0.5, 0.8333, 0.2343], ["N", 0.5, 0.3333, 0.2343], ["N", 0.6667, 0.6667, 0.2343], ["N", 0.8333, 1.0, 0.2343], ["N", 0.6667, 0.1667, 0.2343], ["N", 0.8333, 0.5, 0.2343], ["N", 0.0, 0.8333, 0.2343], ["N", 1.0, 0.3333, 0.2343], ["H", 0.3333, 1.0, 0.2559], ["H", 0.1667, 0.1667, 0.2559], ["H", 0.3333, 0.5, 0.2559], ["H", 0.5, 0.8333, 0.2559], ["H", 0.6667, 0.6667, 0.2559], ["H", 0.6667, 0.1667, 0.2559], ["H", 0.8333, 0.5, 0.2559], ["H", 0.0, 0.8333, 0.2559], ["H", 1.0, 0.3333, 0.2559], ["N", 0.7607, 0.2593, 0.9693], ["O", 0.2618, 0.4289, 0.7148], ["Al", 0.4475, 0.9295, 0.854], ["Al", 0.5686, 0.7409, 0.7546], ["Al", 0.331, 0.4283, 0.7806], ["O", 0.0724, 0.0656, 0.6641], ["N", 0.6754, 0.8307, 0.7241], ["Al", 0.6833, 0.3274, 0.6944], ["O", 0.5098, 0.8491, 0.8826], ["Al", 0.4484, 0.9598, 0.751], ["B", 0.929, 0.2599, 0.8521], ["O", 0.8435, 0.8694, 0.8145], ["B", 0.7345, 0.977, 0.6477], ["O", 0.2587, 0.0073, 0.6662], ["Al", 0.2815, 0.2086, 0.8312], ["N", 0.1799, 0.8776, 0.9584], ["N", 0.4124, 0.3882, 0.8131], ["O", 0.578, 0.1118, 0.8601], ["O", 0.5834, 0.3595, 0.7833], ["Al", 0.837, 0.7758, 0.8871], ["O", 0.1565, 0.8517, 0.7251], ["Al", 0.75, 0.2317, 0.7529], ["Al", 0.7657, 0.5607, 0.8379], ["B", 0.1691, 0.0353, 0.6529], ["N", 0.4441, 0.6623, 0.917], ["O", 0.9596, 0.3488, 0.8313], ["Al", 0.034, 0.9352, 0.8152], ["N", 0.488, 0.6263, 0.8667], ["B", 0.5705, 0.7822, 0.8644], ["N", 0.3039, 0.9791, 0.7669], ["N", 0.6796, 0.466, 0.6736], ["N", 0.6704, 0.2285, 0.9248], ["N", 0.0927, 0.022, 0.8495], ["B", 0.5739, 0.4913, 0.6876], ["O", 0.2868, 0.9026, 0.8649], ["O", 0.9971, 0.4479, 0.7168], ["O", 0.0952, 0.0856, 0.7938], ["B", 0.3676, 0.7906, 0.7032], ["O", 0.1275, 0.4236, 0.8971], ["N", 0.1337, 0.2165, 0.9177], ["O", 0.604, 0.5038, 0.6285], ["Al", 0.9763, 0.3345, 0.6885], ["O", 0.3984, 0.8601, 0.9232], ["Al", 0.6733, 0.1674, 0.6523], ["B", 0.0609, 0.1344, 0.8485], ["O", 0.3988, 0.6138, 0.8043], ["N", 0.578, 0.862, 0.8351], ["Al", 0.3276, 0.3154, 0.7216], ["O", 0.8836, 0.5872, 0.8119], ["O", 0.0774, 0.9747, 0.7503], ["Al", 0.7343, 0.7065, 0.6616], ["O", 0.7405, 0.7415, 0.9186], ["O", 0.312, 0.793, 0.6764], ["B", 0.0922, 0.1372, 0.6897], ["N", 0.2775, 0.0588, 0.9136], ["O", 0.7363, 0.8481, 0.8704], ["B", 0.6265, 0.1674, 0.9538], ["B", 0.0227, 0.2714, 0.7689], ["Al", 0.6516, 0.9699, 0.7091], ["O", 0.4185, 0.5701, 0.7502], ["O", 0.5015, 0.5583, 0.9585], ["N", 0.8871, 0.2698, 0.8804], ["O", 0.7849, 0.122, 0.7289], ["O", 0.1639, 0.2651, 0.8447], ["Al", 0.472, 0.5576, 0.8313], ["B", 0.1991, 0.4671, 0.644], ["O", 0.7246, 0.8471, 0.6378], ["O", 0.0801, 0.8144, 0.8058], ["Al", 0.3006, 0.2297, 0.902], ["O", 0.1919, 0.352, 0.6337], ["N", 0.0671, 0.6683, 0.6264], ["Al", 0.7059, 0.2074, 0.8869], ["O", 0.0994, 0.6117, 0.7984], ["B", 0.6453, 0.4264, 0.6448], ["B", 0.1767, 0.9324, 0.7484], ["Al", 0.4082, 0.9968, 0.6735], ["N", 0.9961, 0.1463, 0.753], ["Al", 0.4331, 0.1966, 0.7738], ["Al", 0.7712, 0.9441, 0.8393], ["B", 0.4284, 0.5647, 0.8938], ["B", 0.3327, 0.5538, 0.7264], ["O", 0.6631, 0.6355, 0.8225], ["N", 0.347, 0.4172, 0.9014], ["Al", 0.1683, 0.6561, 0.6579], ["O", 0.497, 0.3935, 0.7075], ["O", 0.2072, 0.1674, 0.7044], ["B", 0.54, 0.3813, 0.8079], ["B", 0.0624, 0.0731, 0.7655], ["Al", 0.8155, 0.857, 0.9483], ["B", 0.7699, 0.81, 0.7111], ["B", 0.8207, 0.3157, 0.941], ["B", 0.9786, 0.6877, 0.6463], ["O", 0.3321, 0.6366, 0.9627], ["Al", 0.9936, 0.7534, 0.7076], ["O", 0.6867, 0.7369, 0.7775], ["O", 0.6402, 0.335, 0.8851], ["N", 0.1453, 0.3746, 0.7814], ["O", 0.6185, 0.3867, 0.833], ["O", 0.8029, 0.6932, 0.9637], ["B", 0.4205, 0.6189, 0.9465], ["O", 0.3783, 0.9014, 0.8126], ["N", 0.9439, 0.3941, 0.9286], ["B", 0.0219, 0.6715, 0.8057], ["N", 0.3695, 0.1208, 0.8119], ["O", 0.5692, 0.6062, 0.6789], ["O", 0.6833, 0.8745, 0.9627], ["O", 0.0651, 0.2499, 0.9658], ["N", 0.9845, 0.1733, 0.6983], ["B", 0.6419, 0.3391, 0.9144], ["O", 0.9054, 0.2994, 0.7735], ["O", 0.2791, 0.6051, 0.6339], ["N", 0.9959, 0.009, 0.953], ["Al", 0.5213, 0.2366, 0.8549], ["O", 0.5705, 0.1369, 0.7601], ["B", 0.9288, 0.1422, 0.7262], ["B", 0.9011, 0.4812, 0.7254], ["N", 0.4961, 0.07, 0.9635], ["O", 0.1624, 0.0257, 0.6227], ["O", 0.6289, 0.4286, 0.9311], ["N", 0.854, 0.7895, 0.6941], ["B", 0.7305, 0.7438, 0.8035], ["O", 0.5558, 0.1642, 0.6817], ["O", 0.8229, 0.6354, 0.8696], ["O", 0.9196, 0.1175, 0.8455], ["O", 0.0272, 0.6927, 0.6736], ["B", 0.1994, 0.3617, 0.9068], ["O", 0.3641, 0.2195, 0.8659], ["B", 0.4475, 0.7912, 0.9094], ["Al", 0.0401, 0.4353, 0.8], ["O", 0.6759, 0.9736, 0.6733], ["Al", 0.6593, 0.5913, 0.9403], ["O", 0.4964, 0.0229, 0.6381], ["N", 0.4656, 0.93, 0.7127], ["O", 0.1099, 0.4696, 0.665], ["O", 0.5012, 0.8467, 0.7686], ["B", 0.3322, 0.9871, 0.8], ["Al", 0.1065, 0.948, 0.9335], ["Al", 0.452, 0.7931, 0.8047], ["N", 0.7761, 0.1011, 0.6322], ["O", 0.7594, 0.3624, 0.7294], ["O", 0.6625, 0.3198, 0.6324], ["O", 0.9113, 0.6047, 0.7283], ["Al", 0.3461, 0.9674, 0.9387], ["O", 0.8678, 0.703, 0.6373], ["O", 0.8118, 0.2979, 0.6754], ["B", 0.0661, 0.1653, 0.9444], ["B", 0.9852, 0.3652, 0.9024], ["Al", 0.1803, 0.961, 0.8784], ["O", 0.015, 0.871, 0.9001], ["O", 0.342, 0.2846, 0.758], ["O", 0.3305, 0.6693, 0.7165]]}, "structure_after_r2scan": {"lattice_angstrom": [[9.567, 5.524, 0.0], [-9.567, 5.524, 0.0], [0.0, 0.0, 47.08]], "sites_fractional": [["Ga", 0.0093, 0.5197, 0.5957], ["Ga", 0.1601, 0.8165, 0.5961], ["Ga", 0.0174, 0.0026, 0.5949], ["Ga", 0.1725, 0.3369, 0.595], ["Ga", 0.3384, 0.6612, 0.5954], ["Ga", 0.3176, 0.1476, 0.5943], ["Ga", 0.511, 0.4935, 0.5951], ["Ga", 0.681, 0.8396, 0.5973], ["Ga", 0.5038, 0.0016, 0.5995], ["Ga", 0.6657, 0.3269, 0.5935], ["Ga", 0.8322, 0.6665, 0.5964], ["Ga", 0.8364, 0.1628, 0.5961], ["N", 0.1806, 0.6658, 0.5791], ["N", 0.3311, 0.9876, 0.5834], ["N", 0.1691, 0.1737, 0.58], ["N", 0.3457, 0.4997, 0.5824], ["N", 0.5079, 0.8343, 0.5858], ["N", 0.4914, 0.3171, 0.5822], ["N", 0.6705, 0.6705, 0.5823], ["N", 0.8473, 0.9998, 0.5822], ["N", 0.6671, 0.1621, 0.5815], ["N", 0.8331, 0.5012, 0.5826], ["N", 0.0008, 0.8288, 0.5819], ["N", 0.0027, 0.3413, 0.5845], ["Ga", 0.1685, 0.6669, 0.5394], ["Ga", 0.3336, 0.9975, 0.5414], ["Ga", 0.1668, 0.1678, 0.5395], ["Ga", 0.3351, 0.5004, 0.5409], ["Ga", 0.5012, 0.8342, 0.5422], ["Ga", 0.4981, 0.3308, 0.5406], ["Ga", 0.6678, 0.6681, 0.5409], ["Ga", 0.8354, 0.9999, 0.541], ["Ga", 0.666, 0.1652, 0.5408], ["Ga", 0.8337, 0.5008, 0.5408], ["Ga", 1.0, 0.8327, 0.5407], ["Ga", 0.9999, 0.3347, 0.5418], ["N", 0.0, 0.5, 0.5272], ["N", 0.1667, 0.8333, 0.5272], ["N", 0.0, 0.0, 0.5272], ["N", 0.1667, 0.3333, 0.5272], ["N", 0.3333, 0.6667, 0.5272], ["N", 0.3333, 0.1667, 0.5272], ["N", 0.5, 0.5, 0.5272], ["N", 0.6667, 0.8333, 0.5272], ["N", 0.5, 0.0, 0.5272], ["N", 0.6667, 0.3333, 0.5272], ["N", 0.8333, 0.6667, 0.5272], ["N", 0.8333, 0.1667, 0.5272], ["Ga", 0.0, 0.5, 0.4856], ["Ga", 0.1667, 0.8333, 0.4856], ["Ga", 0.0, 0.0, 0.4856], ["Ga", 0.1667, 0.3333, 0.4856], ["Ga", 0.3333, 0.6667, 0.4856], ["Ga", 0.3333, 0.1667, 0.4856], ["Ga", 0.5, 0.5, 0.4856], ["Ga", 0.6667, 0.8333, 0.4856], ["Ga", 0.5, 0.0, 0.4856], ["Ga", 0.6667, 0.3333, 0.4856], ["Ga", 0.8333, 0.6667, 0.4856], ["Ga", 0.8333, 0.1667, 0.4856], ["N", 0.1667, 0.6667, 0.472], ["N", 0.3333, 1.0, 0.472], ["N", 0.1667, 0.1667, 0.472], ["N", 0.3333, 0.5, 0.472], ["N", 0.5, 0.8333, 0.472], ["N", 0.5, 0.3333, 0.472], ["N", 0.6667, 0.6667, 0.472], ["N", 0.8333, 1.0, 0.472], ["N", 0.6667, 0.1667, 0.472], ["N", 0.8333, 0.5, 0.472], ["N", 0.0, 0.8333, 0.472], ["N", 1.0, 0.3333, 0.472], ["Ga", 0.1667, 0.6667, 0.4305], ["Ga", 0.3333, 1.0, 0.4305], ["Ga", 0.1667, 0.1667, 0.4305], ["Ga", 0.3333, 0.5, 0.4305], ["Ga", 0.5, 0.8333, 0.4305], ["Ga", 0.5, 0.3333, 0.4305], ["Ga", 0.6667, 0.6667, 0.4305], ["Ga", 0.8333, 1.0, 0.4305], ["Ga", 0.6667, 0.1667, 0.4305], ["Ga", 0.8333, 0.5, 0.4305], ["Ga", 0.0, 0.8333, 0.4305], ["Ga", 1.0, 0.3333, 0.4305], ["N", 0.0, 0.5, 0.4169], ["N", 0.1667, 0.8333, 0.4169], ["N", 0.0, 0.0, 0.4169], ["N", 0.1667, 0.3333, 0.4169], ["N", 0.3333, 0.6667, 0.4169], ["N", 0.3333, 0.1667, 0.4169], ["N", 0.5, 0.5, 0.4169], ["N", 0.6667, 0.8333, 0.4169], ["N", 0.5, 0.0, 0.4169], ["N", 0.6667, 0.3333, 0.4169], ["N", 0.8333, 0.6667, 0.4169], ["N", 0.8333, 0.1667, 0.4169], ["Ga", 0.0, 0.5, 0.3753], ["Ga", 0.1667, 0.8333, 0.3753], ["Ga", 0.0, 0.0, 0.3753], ["Ga", 0.1667, 0.3333, 0.3753], ["Ga", 0.3333, 0.6667, 0.3753], ["Ga", 0.3333, 0.1667, 0.3753], ["Ga", 0.5, 0.5, 0.3753], ["Ga", 0.6667, 0.8333, 0.3753], ["Ga", 0.5, 0.0, 0.3753], ["Ga", 0.6667, 0.3333, 0.3753], ["Ga", 0.8333, 0.6667, 0.3753], ["Ga", 0.8333, 0.1667, 0.3753], ["N", 0.1667, 0.6667, 0.3617], ["N", 0.3333, 1.0, 0.3617], ["N", 0.1667, 0.1667, 0.3617], ["N", 0.3333, 0.5, 0.3617], ["N", 0.5, 0.8333, 0.3617], ["N", 0.5, 0.3333, 0.3617], ["N", 0.6667, 0.6667, 0.3617], ["N", 0.8333, 1.0, 0.3617], ["N", 0.6667, 0.1667, 0.3617], ["N", 0.8333, 0.5, 0.3617], ["N", 0.0, 0.8333, 0.3617], ["N", 1.0, 0.3333, 0.3617], ["H", 0.3333, 1.0, 0.34], ["H", 0.1667, 0.1667, 0.34], ["H", 0.3333, 0.5, 0.34], ["H", 0.5, 0.8333, 0.34], ["H", 0.6667, 0.6667, 0.34], ["H", 0.6667, 0.1667, 0.34], ["H", 0.8333, 0.5, 0.34], ["H", 0.0, 0.8333, 0.34], ["H", 1.0, 0.3333, 0.34], ["Ga", 0.9995, 0.5043, 0.0038], ["Ga", 0.1607, 0.8392, 0.9963], ["Ga", 0.9987, 0.0054, 0.996], ["Ga", 0.1533, 0.3259, 0.9991], ["Ga", 0.3295, 0.6648, 0.0004], ["Ga", 0.3349, 0.1614, 0.0036], ["Ga", 0.4945, 0.5076, 0.9992], ["Ga", 0.6635, 0.8432, 0.0004], ["Ga", 0.4932, 0.0039, 0.0002], ["Ga", 0.6739, 0.3236, 0.0002], ["Ga", 0.8261, 0.6719, 0.0015], ["Ga", 0.8276, 0.1771, 0.9987], ["N", 0.1647, 0.6717, 0.0125], ["N", 0.3259, 0.9955, 0.0156], ["N", 0.1684, 0.1658, 0.0126], ["N", 0.3234, 0.4914, 0.0134], ["N", 0.4929, 0.8347, 0.0134], ["N", 0.5047, 0.3377, 0.0098], ["N", 0.6576, 0.6698, 0.0146], ["N", 0.8371, 0.0122, 0.0126], ["N", 0.6587, 0.1592, 0.0174], ["N", 0.8305, 0.5032, 0.0127], ["N", 0.9942, 0.8372, 0.013], ["N", 0.9958, 0.3381, 0.0144], ["Ga", 0.1675, 0.6691, 0.0547], ["Ga", 0.3328, 0.9983, 0.0558], ["Ga", 0.1654, 0.1654, 0.0547], ["Ga", 0.3317, 0.4983, 0.0548], ["Ga", 0.4998, 0.8345, 0.0547], ["Ga", 0.5015, 0.3348, 0.0544], ["Ga", 0.6653, 0.6677, 0.0553], ["Ga", 0.8347, 0.0024, 0.054], ["Ga", 0.6658, 0.1647, 0.0566], ["Ga", 0.8325, 0.5007, 0.0553], ["Ga", 0.0006, 0.8353, 0.0541], ["Ga", 0.9989, 0.3326, 0.0556], ["N", 0.0, 0.5, 0.0688], ["N", 0.1667, 0.8333, 0.0688], ["N", 0.0, 0.0, 0.0688], ["N", 0.1667, 0.3333, 0.0688], ["N", 0.3333, 0.6667, 0.0688], ["N", 0.3333, 0.1667, 0.0688], ["N", 0.5, 0.5, 0.0688], ["N", 0.6667, 0.8333, 0.0688], ["N", 0.5, 0.0, 0.0688], ["N", 0.6667, 0.3333, 0.0688], ["N", 0.8333, 0.6667, 0.0688], ["N", 0.8333, 0.1667, 0.0688], ["Ga", 0.0, 0.5, 0.1103], ["Ga", 0.1667, 0.8333, 0.1103], ["Ga", 0.0, 0.0, 0.1103], ["Ga", 0.1667, 0.3333, 0.1103], ["Ga", 0.3333, 0.6667, 0.1103], ["Ga", 0.3333, 0.1667, 0.1103], ["Ga", 0.5, 0.5, 0.1103], ["Ga", 0.6667, 0.8333, 0.1103], ["Ga", 0.5, 0.0, 0.1103], ["Ga", 0.6667, 0.3333, 0.1103], ["Ga", 0.8333, 0.6667, 0.1103], ["Ga", 0.8333, 0.1667, 0.1103], ["N", 0.1667, 0.6667, 0.1239], ["N", 0.3333, 1.0, 0.1239], ["N", 0.1667, 0.1667, 0.1239], ["N", 0.3333, 0.5, 0.1239], ["N", 0.5, 0.8333, 0.1239], ["N", 0.5, 0.3333, 0.1239], ["N", 0.6667, 0.6667, 0.1239], ["N", 0.8333, 1.0, 0.1239], ["N", 0.6667, 0.1667, 0.1239], ["N", 0.8333, 0.5, 0.1239], ["N", 0.0, 0.8333, 0.1239], ["N", 1.0, 0.3333, 0.1239], ["Ga", 0.1667, 0.6667, 0.1655], ["Ga", 0.3333, 1.0, 0.1655], ["Ga", 0.1667, 0.1667, 0.1655], ["Ga", 0.3333, 0.5, 0.1655], ["Ga", 0.5, 0.8333, 0.1655], ["Ga", 0.5, 0.3333, 0.1655], ["Ga", 0.6667, 0.6667, 0.1655], ["Ga", 0.8333, 1.0, 0.1655], ["Ga", 0.6667, 0.1667, 0.1655], ["Ga", 0.8333, 0.5, 0.1655], ["Ga", 0.0, 0.8333, 0.1655], ["Ga", 1.0, 0.3333, 0.1655], ["N", 0.0, 0.5, 0.1791], ["N", 0.1667, 0.8333, 0.1791], ["N", 0.0, 0.0, 0.1791], ["N", 0.1667, 0.3333, 0.1791], ["N", 0.3333, 0.6667, 0.1791], ["N", 0.3333, 0.1667, 0.1791], ["N", 0.5, 0.5, 0.1791], ["N", 0.6667, 0.8333, 0.1791], ["N", 0.5, 0.0, 0.1791], ["N", 0.6667, 0.3333, 0.1791], ["N", 0.8333, 0.6667, 0.1791], ["N", 0.8333, 0.1667, 0.1791], ["Ga", 0.0, 0.5, 0.2207], ["Ga", 0.1667, 0.8333, 0.2207], ["Ga", 0.0, 0.0, 0.2207], ["Ga", 0.1667, 0.3333, 0.2207], ["Ga", 0.3333, 0.6667, 0.2207], ["Ga", 0.3333, 0.1667, 0.2207], ["Ga", 0.5, 0.5, 0.2207], ["Ga", 0.6667, 0.8333, 0.2207], ["Ga", 0.5, 0.0, 0.2207], ["Ga", 0.6667, 0.3333, 0.2207], ["Ga", 0.8333, 0.6667, 0.2207], ["Ga", 0.8333, 0.1667, 0.2207], ["N", 0.1667, 0.6667, 0.2343], ["N", 0.3333, 1.0, 0.2343], ["N", 0.1667, 0.1667, 0.2343], ["N", 0.3333, 0.5, 0.2343], ["N", 0.5, 0.8333, 0.2343], ["N", 0.5, 0.3333, 0.2343], ["N", 0.6667, 0.6667, 0.2343], ["N", 0.8333, 1.0, 0.2343], ["N", 0.6667, 0.1667, 0.2343], ["N", 0.8333, 0.5, 0.2343], ["N", 0.0, 0.8333, 0.2343], ["N", 1.0, 0.3333, 0.2343], ["H", 0.3333, 1.0, 0.2559], ["H", 0.1667, 0.1667, 0.2559], ["H", 0.3333, 0.5, 0.2559], ["H", 0.5, 0.8333, 0.2559], ["H", 0.6667, 0.6667, 0.2559], ["H", 0.6667, 0.1667, 0.2559], ["H", 0.8333, 0.5, 0.2559], ["H", 0.0, 0.8333, 0.2559], ["H", 1.0, 0.3333, 0.2559], ["N", 0.7569, 0.2592, 0.9688], ["O", 0.2458, 0.4267, 0.7156], ["Al", 0.4418, 0.9241, 0.8543], ["Al", 0.5617, 0.7403, 0.7544], ["Al", 0.3233, 0.4308, 0.7814], ["O", 0.0718, 0.0667, 0.6649], ["N", 0.6712, 0.8314, 0.724], ["Al", 0.6906, 0.3294, 0.6946], ["O", 0.5028, 0.8441, 0.8831], ["Al", 0.4453, 0.9623, 0.7515], ["B", 0.922, 0.2572, 0.853], ["O", 0.8331, 0.8679, 0.8142], ["B", 0.7391, 0.9845, 0.6479], ["O", 0.266, 0.0192, 0.6665], ["Al", 0.2715, 0.2082, 0.8311], ["N", 0.1792, 0.8828, 0.9589], ["N", 0.404, 0.3868, 0.8132], ["O", 0.5706, 0.1066, 0.8591], ["O", 0.5777, 0.3639, 0.7828], ["Al", 0.8326, 0.7736, 0.8867], ["O", 0.1604, 0.8571, 0.7254], ["Al", 0.7467, 0.2338, 0.7534], ["Al", 0.7566, 0.5545, 0.8378], ["B", 0.1717, 0.0411, 0.6536], ["N", 0.4382, 0.6576, 0.9174], ["O", 0.9518, 0.3448, 0.8319], ["Al", 0.023, 0.9304, 0.8152], ["N", 0.481, 0.621, 0.867], ["B", 0.5631, 0.7769, 0.8649], ["N", 0.3029, 0.9859, 0.7676], ["N", 0.6731, 0.4596, 0.6743], ["N", 0.6661, 0.2264, 0.9243], ["N", 0.0825, 0.0166, 0.8496], ["B", 0.5734, 0.4977, 0.6867], ["O", 0.2808, 0.8986, 0.8647], ["O", 0.9986, 0.4523, 0.7178], ["O", 0.0936, 0.0834, 0.7941], ["B", 0.3662, 0.7945, 0.7028], ["O", 0.1206, 0.4182, 0.8974], ["N", 0.1273, 0.2122, 0.9186], ["O", 0.6093, 0.501, 0.6276], ["Al", 0.9829, 0.339, 0.69], ["O", 0.3967, 0.8578, 0.9245], ["Al", 0.6788, 0.1703, 0.6531], ["B", 0.0504, 0.1293, 0.8489], ["O", 0.3912, 0.6121, 0.8043], ["N", 0.5685, 0.8564, 0.8354], ["Al", 0.3231, 0.3221, 0.7222], ["O", 0.8749, 0.5772, 0.8121], ["O", 0.0749, 0.9761, 0.7501], ["Al", 0.7456, 0.7265, 0.6622], ["O", 0.736, 0.737, 0.9183], ["O", 0.3143, 0.8016, 0.6757], ["B", 0.0916, 0.1391, 0.6907], ["N", 0.2724, 0.0562, 0.9132], ["O", 0.7286, 0.8441, 0.8706], ["B", 0.6211, 0.1681, 0.9533], ["B", 0.0165, 0.2702, 0.7699], ["Al", 0.6511, 0.9735, 0.7094], ["O", 0.4076, 0.5725, 0.7498], ["O", 0.4972, 0.5553, 0.9589], ["N", 0.8793, 0.268, 0.8811], ["O", 0.7832, 0.125, 0.7292], ["O", 0.1529, 0.2606, 0.8453], ["Al", 0.4653, 0.5562, 0.8314], ["B", 0.2012, 0.4707, 0.6444], ["O", 0.7317, 0.8559, 0.6379], ["O", 0.0639, 0.8078, 0.8048], ["Al", 0.2945, 0.2267, 0.9014], ["O", 0.1942, 0.3555, 0.634], ["N", 0.0674, 0.6702, 0.627], ["Al", 0.6964, 0.2054, 0.8859], ["O", 0.0933, 0.6099, 0.7983], ["B", 0.6476, 0.4262, 0.6454], ["B", 0.1767, 0.9369, 0.7489], ["Al", 0.4116, 0.0019, 0.6737], ["N", 0.9909, 0.1449, 0.7541], ["Al", 0.4287, 0.2005, 0.7738], ["Al", 0.7616, 0.9407, 0.8396], ["B", 0.4212, 0.5597, 0.8941], ["B", 0.321, 0.554, 0.7263], ["O", 0.6559, 0.6315, 0.8221], ["N", 0.3402, 0.4128, 0.9022], ["Al", 0.1695, 0.6594, 0.6587], ["O", 0.4889, 0.4104, 0.707], ["O", 0.2081, 0.1716, 0.7048], ["B", 0.5326, 0.3821, 0.8077], ["B", 0.0602, 0.0735, 0.7659], ["Al", 0.8101, 0.8514, 0.948], ["B", 0.7693, 0.8132, 0.712], ["B", 0.8149, 0.315, 0.9404], ["B", 0.9803, 0.6919, 0.647], ["O", 0.325, 0.6297, 0.963], ["Al", 0.9962, 0.7588, 0.7086], ["O", 0.6781, 0.7333, 0.7771], ["O", 0.6266, 0.3272, 0.8844], ["N", 0.1378, 0.3726, 0.7824], ["O", 0.6091, 0.3825, 0.8326], ["O", 0.7954, 0.6873, 0.9637], ["B", 0.4141, 0.6136, 0.9466], ["O", 0.3741, 0.9017, 0.8126], ["N", 0.9409, 0.3957, 0.9294], ["B", 0.0117, 0.6659, 0.8053], ["N", 0.3734, 0.1256, 0.8132], ["O", 0.5785, 0.6162, 0.6764], ["O", 0.6808, 0.8726, 0.9627], ["O", 0.0527, 0.2408, 0.9667], ["N", 0.9831, 0.1733, 0.6991], ["B", 0.6325, 0.3339, 0.9135], ["O", 0.8986, 0.2977, 0.7743], ["O", 0.2805, 0.6084, 0.6341], ["N", 0.9899, 0.0034, 0.9533], ["Al", 0.5047, 0.223, 0.8518], ["O", 0.5678, 0.1394, 0.76], ["B", 0.9263, 0.1425, 0.727], ["B", 0.9027, 0.4858, 0.7262], ["N", 0.4908, 0.0736, 0.9636], ["O", 0.1641, 0.0309, 0.6234], ["O", 0.6209, 0.423, 0.9308], ["N", 0.8581, 0.7973, 0.6953], ["B", 0.7221, 0.7407, 0.8033], ["O", 0.5625, 0.1652, 0.6825], ["O", 0.8161, 0.6333, 0.8691], ["O", 0.9093, 0.1128, 0.8464], ["O", 0.0283, 0.6973, 0.6743], ["B", 0.1926, 0.357, 0.9075], ["O", 0.3538, 0.214, 0.8655], ["B", 0.4419, 0.787, 0.91], ["Al", 0.0323, 0.4329, 0.801], ["O", 0.6784, 0.9799, 0.6734], ["Al", 0.6524, 0.5862, 0.9396], ["O", 0.5002, 0.028, 0.6382], ["N", 0.4644, 0.9313, 0.713], ["O", 0.1136, 0.4735, 0.6657], ["O", 0.4956, 0.8469, 0.7686], ["B", 0.334, 0.9925, 0.8007], ["Al", 0.1026, 0.9469, 0.9331], ["Al", 0.4444, 0.7911, 0.8046], ["N", 0.7812, 0.1074, 0.6324], ["O", 0.7603, 0.3666, 0.7297], ["O", 0.6692, 0.3209, 0.633], ["O", 0.913, 0.6096, 0.7291], ["Al", 0.3431, 0.9675, 0.9383], ["O", 0.8698, 0.708, 0.6381], ["O", 0.8193, 0.3035, 0.6758], ["B", 0.0574, 0.1592, 0.9446], ["B", 0.9792, 0.3646, 0.9029], ["Al", 0.175, 0.9581, 0.878], ["O", 0.0099, 0.868, 0.9001], ["O", 0.3365, 0.2873, 0.7582], ["O", 0.3211, 0.6676, 0.7142]]}, "definitions": "The barrier for holes is the channel's valence edge less the insulator's, and that for electrons is the insulator's conduction edge less the channel's. By our own rule, the glass's valence edge passes over one filled level for every 20 anions, which in oxides usually puts it 0.2 to 0.7 eV under the highest, and with nitrogen can put it further. Its conduction edge passes over up to as many empty levels that are spread over fewer than ten atoms.", "run_times": ["r²SCAN and HSE06 on the channel's crystal (4 atoms): 11 s on 16 vCPUs (Intel Xeon).", "melt, quench and vibrations of the glass with PET-MAD, 6 runs (134 atoms): 3,518 to 6,356 s each on 4 vCPUs (AMD EPYC).", "r²SCAN relaxation of the glass in the DFT code, 6 runs (134 atoms): 129 to 418 s each on 16 vCPUs (AMD EPYC, Intel Xeon).", "levels of the glass in the DFT code, once with HSE06 and twice with dielectric-dependent PBE0, 6 runs (134 atoms): 173 to 423 s each on 16 vCPUs (AMD EPYC, Intel Xeon).", "melt and quench of the insulator on the channel with PET-MAD, 10 runs (319 atoms): 717 to 1,908 s each on 16 vCPUs (AMD EPYC, Intel Xeon).", "r²SCAN relaxation of the stack in the DFT code, 10 runs (409 atoms): 470 to 1,843 s each on 16 vCPUs (AMD EPYC, Intel Xeon)."]}